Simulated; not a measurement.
{"formula": "La5Co2Cu", "space_group": "I4/mcm", "property": "electric field gradients and quadrupole couplings", "method": {"name": "r²SCAN", "program": "dft", "known_error": "In our tests on 74 crystals, none a known magnet or with a U, 83 quadrupole couplings lay typically 10% from the measured ones, but small ones can be far off, and in four salts with nearly degenerate d orbitals Fe's Mössbauer splittings were mostly 1.6 to 3 times too large."}, "notes": ["The gradients are for atoms at rest. Vzz is the tensor's principal value of largest size. A coupling is the size of eQVzz/h, for the isotope's tabulated quadrupole moment Q (Stone, IAEA, INDC(NDS)-0833, 2021). A site's number counts its element's sites in the structure's order.", "The remaining notes are on the crystal's structure and ground state.", "r²SCAN puts the magnetic metals Cr, Fe and Co too low in energy beside many of their compounds, so one that has been made can seem unstable, most of all where that element is among its competing phases.", "r²SCAN can give a metal moments that are too large, or that the real one lacks, and can choose the wrong order."], "caution": "Some of these results are doubtful; see the notes after them.", "structure": {"cell": {"a": 7.911, "c": 13.351}, "sites": [["La", "4c", 0, 0, 0], ["La", "16l", 0.1614, 0.6614, 0.1363], ["Co", "8h", 0.3709, 0.8709, 0], ["Cu", "4a", 0, 0, 0.25]], "relaxed_in": "r²SCAN", "starting_structure": "a calculated one from the Alexandria database"}, "values": {"sites": {"La1": {"Vzz_1e21_V_per_m2": -2.48, "asymmetry": 0.6, "isotope": "139La", "quadrupole_coupling_size_MHz": 12.4, "highest_NQR_line_MHz": 2.55}, "La2": {"Vzz_1e21_V_per_m2": 6.62, "asymmetry": 0.57, "isotope": "139La", "quadrupole_coupling_size_MHz": 33.0, "highest_NQR_line_MHz": 6.82}, "Co": {"Vzz_1e21_V_per_m2": 2.46, "asymmetry": 0.5, "isotope": "59Co", "quadrupole_coupling_size_MHz": 25.0, "highest_NQR_line_MHz": 5.21}, "Cu": {"Vzz_1e21_V_per_m2": 1.34, "asymmetry": 0.4, "Vzz_axis": "at right angles to c", "isotope": "63Cu", "quadrupole_coupling_size_MHz": 7.13, "highest_NQR_line_MHz": 3.66}}}, "ground_state": {"method": "r²SCAN", "program": "dft", "energy_above_hull_meV_per_atom": 99, "magnetic_order": "antiferromagnetic"}, "notes_on_the_results": {"notes": ["At Cu, a coarser mesh of k-points changes the gradient by 5%.", "By Löwdin's projections, Cu's d orbitals hold 9.72 electrons, and dxy + dx²−y² − (dxz + dyz)/2 − dz² is 0.00, with z along the axis of Vzz. These counts move charge from anions to cations, so they compare only between sites with like neighbours, and to about 0.03 electron. A positive imbalance makes Vzz more positive, but uneven p orbitals, which aren't counted, often outweigh it.", "At La1, La2 and Co, a coarser mesh of k-points may change the gradient by up to a quarter, or by 0.04 × 10²¹ V/m² where it is small.", "The gradients are those of the magnetic state, whose order, uneven filling of the orbitals or slight distortion can give a site a gradient or an asymmetry that the structure's symmetry forbids. Where it makes a site's atoms differ, the largest is given. Vzz runs from +5.32 to +6.62 at La2 and from +1.83 to +2.46 at Co. An NQR line leaves out the hyperfine field of that order, which would split it.", "The remaining notes are on the crystal's structure and ground state.", "In its magnetic order, a distortion strains the crystal by up to 1.3% and shifts atoms by up to 0.02 Å, which is averaged out in the structure that is given."]}, "run_times": {"this_property": ["r²SCAN single point with electric field gradients, with its SCF unconverged (32 atoms, 128 k-points, spin-polarised): 21 min on 16 vCPUs (Intel Xeon).", "r²SCAN single point with electric field gradients, 2 runs (32 atoms, spin-polarised): 6.1 min (60 k-points) and 7.2 min (128 k-points) on 16 vCPUs.", "r²SCAN single point, with its SCF unconverged (32 atoms, 128 k-points, spin-polarised): 28 min on 16 vCPUs (Intel Xeon).", "r²SCAN single point (32 atoms, 128 k-points, spin-polarised): 32 min on 32 vCPUs (Intel Xeon).", "Together these used 34 vCPU-hours."]}}